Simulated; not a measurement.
{"formula": "NbVW6", "space_group": "Cmmm", "property": "Bader charges", "method": {"name": "r²SCAN, with Bader's analysis of the density", "program": "our DFT code", "known_error": "In our tests on over 100 crystals, our DFT code's and VASP's mean charges of an element differed by 0.01 e in the median, and by about 0.3 e at most, in perchlorates, where our DFT code's match a calculation with all the electrons."}, "notes": ["Sites are numbered by element in the order of the structure's list, and are given only where an element's atoms differ by 0.05 e or more.", "A Bader charge is not an oxidation state: in a salt it's usually smaller, and in an alloy it also counts how the atoms share the space.", "Our own script averages the atoms' charges, and gives any maximum of the density on a bond between two like atoms of a non-metal or metalloid to those atoms.", "Electrons between the atoms, as in an electride, count as an atom's unless the density has a maximum there.", "The values leave out spin–orbit coupling."], "values": {"mean_charges_e": {"Nb": 0.76, "V": 0.86, "W": -0.27}, "charges_of_unlike_sites_e": {"W1": -0.32, "W2": -0.32, "W3": -0.17}, "mean_basin_volumes_Å3": {"Nb": 13.4, "V": 10.3, "W": 17.1}}, "structure": {"cell": {"a": 6.313, "b": 8.95, "c": 4.468}, "sites": [["Nb", "2a", 0, 0, 0], ["V", "2b", 0.5, 0, 0], ["W", "4e", 0.25, 0.25, 0], ["W", "4h", 0.2547, 0, 0.5], ["W", "4j", 0, 0.2514, 0.5]], "relaxed_in": "r²SCAN", "starting_structure": "a calculated one from the Alexandria database"}, "ground_state": {"method": "r²SCAN", "program": "our DFT code", "energy_above_hull_meV_per_atom": 21, "magnetic_order": "none"}, "notes_on_the_results": {"notes": ["The remaining notes are on the crystal's structure and ground state.", "Another structure of this formula, one from OQMD in space group P4/mmm, lies 9 meV per atom below the crystal."]}, "run_times": {"this_property": ["Our DFT code, r²SCAN single point with Bader charges (8 atoms, 672 k-points): 41 s on 4 vCPUs (AMD EPYC)."]}}